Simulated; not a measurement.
{"formula": "Sc4ZrPd5", "space_group": "P4/mmm", "property": "relaxed structure and formation energy", "method": {"name": "r²SCAN", "program": "dft", "known_error": "On alloys and other crystals with few anions or none in our tests, it missed measured formation enthalpies by 0.05 eV per atom and volumes by 1.5% on average. Its competing phases and elements may have used any of our builds. Put on one zero, their energies agreed within 0.13 meV per atom in nine of ten, but about one magnetic run in fifty ended in another state."}, "notes": ["A learned potential took the relaxation's first steps, and DFT finished it. No distortion of lower symmetry was looked for, except any that an order of spins or orbitals brings, so the crystal may be unstable against one.", "The hull is built from a list of measured and predicted phases of these elements, in the same method. Most of those were relaxed by a learned potential and then loosely by DFT, which in a few left the potential's cell as it was.", "In our tests the cohesive energies of 22 transition metals missed by 0.4 eV per atom on average, and a compound carries its elements' errors in proportion.", "The states at the Fermi level are averaged over about 0.1 eV.", "A label such as Sc1 counts that element's sites, in the structure's order.", "The formation energy is relative to hcp Sc (ferromagnetic in r²SCAN, unlike the real metal; the moments lower that metal by about 40 meV per Sc atom), ω-Zr (lower in r²SCAN than its usual form) and fcc Pd (ferromagnetic in r²SCAN, unlike the real metal; the moments lower that metal by about 10 meV per Pd atom).", "Our list of phases has no other structure of this formula, so none was compared."], "caution": "Some of these results are doubtful; see the notes after them.", "values": {"formation_energy_eV_per_atom": -0.84, "energy_above_hull_meV_per_atom": 23, "cohesive_energy_eV_per_atom": 5.07, "band_gap_eV": 0.0, "states_at_fermi_level_per_eV_per_atom": 0.66, "unenhanced_sommerfeld_coefficient_mJ_per_K2_per_mol_of_atoms": 1.55, "density_g_per_cm3": 7.41, "volume_Å3_per_atom": 18.0, "magnetic_order": "ferromagnetic", "kind_of_order_is_decided_in_this_method": false, "net_moment_μB_per_formula_unit": 0.67, "dimensions_of_bonding": 3, "is_polar": false, "nearest_neighbours_Å": {"Sc–Pd": 2.82, "Zr–Pd": 2.93}, "neighbours": {"Sc1": "8 Pd (4 at 2.82 and 4 at 2.86 Å), 5 Sc (4 at 3.28 and 1 at 3.31 Å) and 1 Zr at 3.40 Å", "Sc2": "8 Pd (4 at 2.84 and 4 at 2.85 Å) and 6 Sc (4 at 3.28, 1 at 3.30 and 1 at 3.31 Å)", "Zr": "8 Pd at 2.93 Å, 4 Zr at 3.28 Å and 2 Sc at 3.40 Å", "Pd1": "8 Sc at 2.85 Å and 6 Pd (4 at 3.28 and 2 at 3.29 Å)", "Pd2": "4 Sc at 2.82 Å, 4 Zr at 2.93 Å and 5 Pd (1 at 3.27 and 4 at 3.28 Å)", "Pd3": "8 Sc (4 at 2.84 and 4 at 2.86 Å) and 6 Pd (1 at 3.27, 4 at 3.28 and 1 at 3.29 Å)"}, "lowest_mixture_of_other_formulas": [{"formula": "ScPd", "space_group": "Pm-3m", "share_of_atoms": 0.8, "formation_energy_eV_per_atom": -0.908, "structure_is_from": "the Materials Project"}, {"formula": "ZrPd", "space_group": "Cmcm", "share_of_atoms": 0.2, "formation_energy_eV_per_atom": -0.68, "structure_is_from": "the Materials Project"}], "energy_above_that_mixture_meV_per_atom": 23}, "structure": {"cell": {"a": 3.282, "c": 16.707}, "sites": [["Sc", "2g", 0, 0, 0.2035], ["Sc", "2g", 0, 0, 0.4013], ["Zr", "1a", 0, 0, 0], ["Pd", "1d", 0.5, 0.5, 0.5], ["Pd", "2h", 0.5, 0.5, 0.1075], ["Pd", "2h", 0.5, 0.5, 0.3032]], "relaxed_in": "r²SCAN", "before_relaxation": {"source": "a calculated one from the Alexandria database", "space_group": "P4/mmm", "cell": {"a": 3.249, "c": 17.254}, "sites": [["Sc", "2g", 0, 0, 0.2035], ["Sc", "2g", 0, 0, 0.4012], ["Zr", "1a", 0, 0, 0], ["Pd", "1d", 0.5, 0.5, 0.5], ["Pd", "2h", 0.5, 0.5, 0.1077], ["Pd", "2h", 0.5, 0.5, 0.3029]]}}, "notes_on_the_results": {"notes": ["Another state ties with parallel spins, which are shown by convention.", "The magnetic order is undecided, since the lowest states are too close to rank with confidence. DFT often gives a metal weak moments that the real one lacks, so this one's may not be real."]}, "run_times": {"relaxation_and_ground_state": ["The learned potential PET-MAD, first guess at the structure, which DFT may not use (10 atoms): 10 s on 4 vCPUs (AMD EPYC).", "r²SCAN single point, 5 runs (10 atoms): from 14 s (256 k-points, light settings) to 50 s (484 k-points, spin-polarised) on 4 vCPUs (Intel Xeon), summing to 2.4 min.", "r²SCAN single point, 8 runs (spin-polarised): from 15 s (20 atoms, 128 k-points, light settings) to 1.7 min (40 atoms, 121 k-points, light settings) on 16 vCPUs, summing to 5.7 min.", "r²SCAN relaxation, 5 runs (spin-polarised): from 26 s (10 atoms, 256 k-points, 5 steps) to 2.2 min (40 atoms, 242 k-points, 4 steps) on 16 vCPUs, summing to 5.8 min.", "r²SCAN single point, 2 runs (20 atoms, 128 k-points, spin-polarised, light settings): 15 to 45 s each on 16 vCPUs.", "r²SCAN single point with band energies (10 atoms, 968 k-points, bands at 141 k-points, spin-polarised): 38 s on 16 vCPUs (Intel Xeon).", "Together these used 3.7 vCPU-hours."]}}